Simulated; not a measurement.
{"series": "Knocking S, kicked with all its shared ligands, off a monolayer of MoS₂, along the normal, after a modification (8 in the cell, or 5.7 per nm²)", "what_changes": "the modifier, and with it the site", "about": "These values are gathered from the members' own records, and the series may have further members that aren't given here. A pair of members is compared in the methods that have both. The methods disagree on it if two put it in opposite orders, each by more than any stated margin, and it's otherwise too close to tell if one is within that margin. Signs are counted likewise. A percentage is null where the mean size is within the margin. Agreement between methods doesn't show that they're right.", "quantities": [{"quantity": "the least kick that takes it off, in eV", "methods_and_checks": ["Molecular dynamics in r²SCAN in VASP, on few k-points, with each threshold found to within 3%. Where surfaces are compared, each has one site, chosen for its few bonds to the host, and beside a foreign atom if any is. It needn't be the easiest site. A group's atoms all get the same velocity, and the threshold for a recoil of just one of them could be quite different. A sample was searched again in other functionals. Three thresholds in r²SCAN were checked against electron-beam damage. A threshold's largest part is the energy to free an atom, which was checked by 24 elements' cohesive energies, without zero-point or spin–orbit terms. In r²SCAN those are a mean of 0.36 eV (6%) off, and the differences between elements 0.51 eV (25%), of which 94% have the right sign. The three thresholds meet the marks that were set beforehand, and those differences miss theirs, of 20%. Neither check has a surface of this sort, so it's unchecked."], "members": [{"member": "S replaced by 2 O: SO₃ from atom 24, with 2 bonds to Mo and O", "note": "Its own record lists doubts."}, {"member": "added O: SO₃ from atom 33, with 3 bonds to Mo and O", "note": "Its own record lists doubts.", "r²SCAN": 3.7}]}, {"quantity": "the frozen removal energy, in eV", "methods_and_checks": ["In VASP, on few k-points. The energy to take the kicked atoms far away with every atom frozen, theirs and the slab's, as single points on the r²SCAN structure. The slab and the free atoms are each neutral, and each the lowest that a few starting spins led to. The other methods start from r²SCAN's electronic states, and only rVV10 has long-range dispersion. Nothing relaxes, so it's more than a desorption energy. It can't be measured."], "members": [{"member": "S replaced by 2 O: SO₃ from atom 24, with 2 bonds to Mo and O", "note": "Its own record lists doubts.", "r²SCAN": 3.27, "r²SCAN+rVV10": 3.6, "PBEsol": 3.18, "RPBE": 1.91, "HSE06": 3.36}, {"member": "added O: SO₃ from atom 33, with 3 bonds to Mo and O", "note": "Its own record lists doubts.", "r²SCAN": 5.63, "r²SCAN+rVV10": 5.84, "PBEsol": 5.43, "RPBE": 4.39, "HSE06": 5.92}], "agreement": {"margin": 0.1, "all methods": {"on_each_member's_sign": {"agree": 2, "disagree": 0}, "on_each_pair's_order": {"agree": 1, "disagree": 0}}, "r²SCAN+rVV10 against r²SCAN": {"on_each_member's_sign": {"agree": 2, "disagree": 0}, "on_each_pair's_order": {"agree": 1, "disagree": 0}, "mean_difference": 0.27, "mean_absolute_difference_as_percent_of_the_mean_size": 6.1, "mean_absolute_difference_in_changes_between_members_as_percent_of_their_mean_size": 5.1}, "PBEsol against r²SCAN": {"on_each_member's_sign": {"agree": 2, "disagree": 0}, "on_each_pair's_order": {"agree": 1, "disagree": 0}, "mean_difference": -0.145, "mean_absolute_difference_as_percent_of_the_mean_size": 3.3, "mean_absolute_difference_in_changes_between_members_as_percent_of_their_mean_size": 4.7}, "RPBE against r²SCAN": {"on_each_member's_sign": {"agree": 2, "disagree": 0}, "on_each_pair's_order": {"agree": 1, "disagree": 0}, "mean_difference": -1.3, "mean_absolute_difference_as_percent_of_the_mean_size": 29.2, "mean_absolute_difference_in_changes_between_members_as_percent_of_their_mean_size": 5.1}, "HSE06 against r²SCAN": {"on_each_member's_sign": {"agree": 2, "disagree": 0}, "on_each_pair's_order": {"agree": 1, "disagree": 0}, "mean_difference": 0.19, "mean_absolute_difference_as_percent_of_the_mean_size": 4.3, "mean_absolute_difference_in_changes_between_members_as_percent_of_their_mean_size": 8.5}}}]}